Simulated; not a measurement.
{"material": "amorphous La₀.₆Al₀.₄O₁.₅ on Ge", "family": "amorphous insulators on silicon, germanium and other cubic channels", "design": {"channel": "Ge", "host": "La", "guest": "Al", "share": 0.4, "nitrogen": 0}, "what": "one cell of amorphous La₀.₆Al₀.₄O₁.₅", "formula": "Al16La24O60", "method": "Quenched from the melt with the learned potential PET-MAD, which also gave the vibrations, and relaxed with its cell in r²SCAN (our DFT code). The gap with vibrations is from one snapshot, so its difference from the gap at rest is noisy. A gap is at Γ. It passes over one filled level for every 20 anions, and up to as many empty ones that are spread over fewer than ten atoms. The optical permittivity is from r²SCAN in VASP.", "check_against_measurements": {"summary": "This method failed its check, against internal photoemission from one group on 12 channels and photoemission from seven groups on silicon. Between channels, a change in the insulator's conduction edge over the channel's valence edge was 0.68 eV off (root mean square), where 0.5 was allowed and predicting no change gives 0.70. A change of insulator was 0.69 eV off for electrons, against 0.64, and 0.87 for holes, against 0.92. Without silica, both were about twice as far off as predicting no change. Against internal photoemission, the conduction edges of insulators other than silica lay 0.5 eV too low on silicon, on average, and 0.5 eV too high on germanium. Barriers for holes were 0.7 eV too high on average, and Al₂O₃'s and HfO₂'s on silicon 0.9 to 2.3 eV too high. Nine of the alloy channels weren't compared, SiGe among them. The channel's gap, which the barrier for electrons subtracts, is unchecked, as are the density, the permittivity and the bonds.", "properties": {}}, "caveats": ["By our own rule, a cell is partly crystallised if its cations' strongest Bragg peak is over half a perfect crystal's. Glassy ones have 0.15 to 0.4 of it, and some lie between.", "The hybrid's gaps of these glasses can miss those of real films by about 2 eV either way. Silica's is 9.9 eV against a measured 8.9 (Afanas'ev and Stesmans, 2000)."], "quench_ps": 13.8, "partly_crystallised": false, "density_g_cm3": 5.248, "optical_permittivity_zz": 3.681, "gap_ev": {"r2scan": 4.216, "hse06": 5.245, "dielectric_dependent_pbe0": 6.177, "dielectric_dependent_pbe0_with_vibrations": 5.999}, "cations": {"Al": {"anions_around": 4.125, "median_bond_angstrom": 1.768}, "La": {"anions_around": 7.167, "median_bond_angstrom": 2.498}}, "largest_force_left_ev_angstrom": 0.047, "structure_from_learned_potential": {"lattice_angstrom": [[11.4, 0.0, 0.0], [0.0, 11.4, 0.0], [0.0, 0.0, 11.4]], "sites_fractional": [["O", 0.9164, 0.5256, 0.9456], ["Al", 0.1994, 0.2751, 0.4636], ["La", 0.6336, 0.7696, 0.3878], ["Al", 0.8728, 0.8718, 0.6447], ["O", 0.2619, 0.8196, 0.5794], ["O", 0.8937, 0.9881, 0.537], ["O", 0.7675, 0.7825, 0.5771], ["Al", 0.3706, 0.1466, 0.6316], ["Al", 0.9168, 0.9417, 0.388], ["La", 0.258, 0.2028, 0.1253], ["O", 0.6217, 0.8097, 0.172], ["O", 0.2443, 0.312, 0.3244], ["Al", 0.156, 0.0482, 0.3232], ["La", 0.6659, 0.0322, 0.6032], ["O", 0.2795, 0.116, 0.7516], ["O", 0.449, 0.2913, 0.1918], ["O", 0.0158, 0.7313, 0.8957], ["O", 0.3837, 0.0529, 0.0516], ["La", 0.4255, 0.533, 0.4207], ["O", 0.0941, 0.3767, 0.5211], ["La", 0.4257, 0.9094, 0.1956], ["Al", 0.7087, 0.105, 0.3161], ["O", 0.5847, 0.4768, 0.7662], ["O", 0.4419, 0.7384, 0.051], ["O", 0.5152, 0.5108, 0.0466], ["La", 0.3791, 0.4705, 0.8027], ["O", 0.2309, 0.5616, 0.9002], ["La", 0.7068, 0.4767, 0.9266], ["O", 0.8579, 0.0618, 0.3134], ["Al", 0.1522, 0.197, 0.7838], ["O", 0.6713, 0.0649, 0.9778], ["O", 0.0823, 0.3183, 0.1298], ["La", 0.0976, 0.4085, 0.9496], ["O", 0.571, 0.2858, 0.9763], ["O", 0.5615, 0.6223, 0.5341], ["O", 0.6868, 0.6611, 0.0037], ["O", 0.4167, 0.6782, 0.7985], ["Al", 0.9509, 0.6072, 0.0747], ["O", 0.2657, 0.5379, 0.6312], ["O", 0.7707, 0.6133, 0.3749], ["O", 0.7038, 0.2038, 0.1955], ["La", 0.6063, 0.7071, 0.7089], ["La", 0.0856, 0.8751, 0.0409], ["O", 0.4032, 0.8102, 0.3863], ["La", 0.2928, 0.607, 0.1025], ["O", 0.0948, 0.5613, 0.1041], ["Al", 0.3952, 0.8805, 0.525], ["O", 0.9269, 0.7488, 0.1324], ["O", 0.3544, 0.03, 0.5345], ["Al", 0.5701, 0.6609, 0.1129], ["O", 0.9118, 0.3124, 0.3216], ["O", 0.2285, 0.7994, 0.1818], ["La", 0.1936, 0.7127, 0.7567], ["O", 0.5402, 0.6061, 0.2607], ["O", 0.1001, 0.0615, 0.1817], ["O", 0.7977, 0.945, 0.7576], ["O", 0.0075, 0.64, 0.3743], ["O", 0.5343, 0.8802, 0.8708], ["O", 0.0911, 0.1913, 0.9236], ["Al", 0.4681, 0.3653, 0.0609], ["O", 0.3283, 0.2669, 0.5468], ["O", 0.8428, 0.8217, 0.3394], ["O", 0.0386, 0.1425, 0.6936], ["O", 0.5519, 0.3754, 0.429], ["O", 0.7745, 0.2011, 0.6837], ["La", 0.7434, 0.8651, 0.014], ["La", 0.8819, 0.1182, 0.8466], ["La", 0.9351, 0.1786, 0.1503], ["La", 0.1304, 0.9833, 0.5977], ["O", 0.874, 0.5387, 0.192], ["Al", 0.8837, 0.6817, 0.2802], ["La", 0.7332, 0.4225, 0.315], ["O", 0.8018, 0.6177, 0.7571], ["Al", 0.1407, 0.4515, 0.6492], ["O", 0.5161, 0.1632, 0.6781], ["Al", 0.4138, 0.7899, 0.9066], ["O", 0.9158, 0.9915, 0.0106], ["O", 0.2562, 0.5705, 0.3032], ["Al", 0.6836, 0.2033, 0.0421], ["La", 0.4825, 0.0755, 0.889], ["O", 0.3284, 0.3585, 0.9916], ["La", 0.9113, 0.2259, 0.5113], ["O", 0.0139, 0.8128, 0.6519], ["O", 0.0321, 0.5455, 0.7157], ["O", 0.3061, 0.0611, 0.2938], ["O", 0.5355, 0.8722, 0.5862], ["O", 0.8144, 0.2685, 0.9879], ["O", 0.6994, 0.1804, 0.4525], ["La", 0.6389, 0.3461, 0.6157], ["O", 0.1187, 0.1425, 0.4455], ["O", 0.1799, 0.3472, 0.7571], ["O", 0.2658, 0.8397, 0.9043], ["La", 0.8792, 0.6055, 0.5496], ["La", 0.455, 0.1987, 0.3652], ["Al", 0.9395, 0.6201, 0.8228], ["O", 0.5832, 0.0167, 0.328], ["La", 0.1893, 0.7457, 0.3755], ["O", 0.0754, 0.9285, 0.3862], ["O", 0.8046, 0.4139, 0.5226], ["La", 0.0722, 0.4483, 0.2872]]}, "structure_after_r2scan": {"lattice_angstrom": [[11.323, -0.137, -0.098], [-0.137, 11.531, -0.034], [-0.098, -0.034, 11.454]], "sites_fractional": [["O", 0.9154, 0.5279, 0.9463], ["Al", 0.2049, 0.2784, 0.4702], ["La", 0.6304, 0.7651, 0.3874], ["Al", 0.8728, 0.8735, 0.639], ["O", 0.2608, 0.8226, 0.5775], ["O", 0.8922, 0.9879, 0.5308], ["O", 0.7657, 0.7802, 0.5744], ["Al", 0.3748, 0.1473, 0.6342], ["Al", 0.9149, 0.9405, 0.3832], ["La", 0.2572, 0.1973, 0.1164], ["O", 0.6226, 0.8092, 0.1742], ["O", 0.2558, 0.3248, 0.3373], ["Al", 0.1556, 0.0519, 0.3226], ["La", 0.6681, 0.0345, 0.6011], ["O", 0.2838, 0.1196, 0.7537], ["O", 0.4477, 0.2915, 0.1894], ["O", 0.0197, 0.7335, 0.8888], ["O", 0.379, 0.0493, 0.0476], ["La", 0.4213, 0.5238, 0.4175], ["O", 0.0949, 0.3728, 0.5252], ["La", 0.4244, 0.9121, 0.1954], ["Al", 0.7075, 0.1071, 0.3121], ["O", 0.5825, 0.474, 0.7652], ["O", 0.4409, 0.7392, 0.0493], ["O", 0.5129, 0.5114, 0.0463], ["La", 0.3762, 0.4718, 0.8057], ["O", 0.2308, 0.5612, 0.9067], ["La", 0.7017, 0.482, 0.9297], ["O", 0.852, 0.054, 0.3051], ["Al", 0.1559, 0.1966, 0.7871], ["O", 0.6693, 0.0673, 0.9821], ["O", 0.0872, 0.3168, 0.1335], ["La", 0.0955, 0.4073, 0.9526], ["O", 0.5759, 0.292, 0.9793], ["O", 0.5538, 0.6255, 0.5318], ["O", 0.6838, 0.6637, 0.0053], ["O", 0.4173, 0.6782, 0.7983], ["Al", 0.95, 0.6014, 0.0803], ["O", 0.262, 0.5377, 0.6365], ["O", 0.7655, 0.6093, 0.3731], ["O", 0.7058, 0.2084, 0.1949], ["La", 0.6047, 0.709, 0.7058], ["La", 0.0864, 0.8715, 0.0365], ["O", 0.3997, 0.8202, 0.3841], ["La", 0.2939, 0.6082, 0.1073], ["O", 0.0937, 0.5552, 0.1086], ["Al", 0.3945, 0.8853, 0.5237], ["O", 0.9323, 0.7424, 0.1354], ["O", 0.3554, 0.0331, 0.5351], ["Al", 0.5672, 0.6637, 0.1131], ["O", 0.9153, 0.3081, 0.324], ["O", 0.2276, 0.7992, 0.1787], ["La", 0.1944, 0.7124, 0.7529], ["O", 0.5237, 0.612, 0.2573], ["O", 0.0978, 0.0623, 0.1812], ["O", 0.7976, 0.9474, 0.7492], ["O", 0.0063, 0.6348, 0.3767], ["O", 0.5385, 0.879, 0.8748], ["O", 0.0975, 0.1896, 0.9267], ["Al", 0.4677, 0.3651, 0.0598], ["O", 0.3348, 0.2689, 0.5552], ["O", 0.8448, 0.8148, 0.3407], ["O", 0.0414, 0.1369, 0.6964], ["O", 0.5553, 0.374, 0.4311], ["O", 0.7808, 0.2029, 0.6829], ["La", 0.7388, 0.8675, 0.0159], ["La", 0.8842, 0.1162, 0.8462], ["La", 0.9357, 0.1782, 0.1518], ["La", 0.1309, 0.9846, 0.5951], ["O", 0.8684, 0.5343, 0.1922], ["Al", 0.8819, 0.6764, 0.2816], ["La", 0.7371, 0.4139, 0.3193], ["O", 0.7994, 0.6186, 0.7574], ["Al", 0.1358, 0.4505, 0.6535], ["O", 0.5223, 0.1605, 0.6811], ["Al", 0.4151, 0.7884, 0.9058], ["O", 0.9158, 0.986, 0.0058], ["O", 0.2532, 0.5759, 0.3081], ["Al", 0.6865, 0.2068, 0.0409], ["La", 0.4815, 0.0696, 0.888], ["O", 0.3283, 0.3529, 0.9865], ["La", 0.9147, 0.2272, 0.5151], ["O", 0.0137, 0.8154, 0.6457], ["O", 0.0286, 0.5441, 0.7169], ["O", 0.3054, 0.0649, 0.2905], ["O", 0.5359, 0.8752, 0.5858], ["O", 0.8216, 0.2643, 0.9869], ["O", 0.7025, 0.1811, 0.4488], ["La", 0.6417, 0.3444, 0.6185], ["O", 0.123, 0.1463, 0.4439], ["O", 0.174, 0.3472, 0.7604], ["O", 0.2692, 0.8404, 0.8987], ["La", 0.8774, 0.6087, 0.5494], ["La", 0.454, 0.2001, 0.3642], ["Al", 0.9387, 0.6193, 0.8236], ["O", 0.5775, 0.0229, 0.3214], ["La", 0.1865, 0.7497, 0.3729], ["O", 0.075, 0.9321, 0.3838], ["O", 0.8088, 0.4137, 0.524], ["La", 0.0777, 0.4458, 0.2918]]}, "run_times": ["r²SCAN and HSE06 on the channel's crystal in our DFT code (8 atoms): 44 s on 16 vCPUs (Intel Xeon).", "melt, quench and vibrations of the glass with PET-MAD, 6 runs (100 atoms): 806 to 864 s each on 4 vCPUs (Intel Xeon).", "r²SCAN relaxation of the glass in our DFT code, 6 runs (100 atoms): 93 to 363 s each on 16 vCPUs (AMD EPYC, Intel Xeon).", "levels of the glass in our DFT code, once with HSE06 and twice with dielectric-dependent PBE0, 6 runs (100 atoms): 216 to 385 s each on 16 vCPUs (AMD EPYC).", "melt and quench of the insulator on the channel with PET-MAD, 10 runs (229 atoms): 502 to 1,513 s each on 16 vCPUs (AMD EPYC, Intel Xeon).", "r²SCAN relaxation of the stack in our DFT code, 10 runs (229 atoms): 319 to 1,309 s each on 16 vCPUs (AMD EPYC, Intel Xeon)."]}